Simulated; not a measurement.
{"material": "amorphous La oxynitride with 13% N", "nominal_atomic_percent": {"La": 41.52, "N": 7.6, "O": 50.88}, "how_its_cells_were_made": "The learned potential PET-MAD-S 1.6 cooled 6 melts of about 100 atoms (starting temperature 3800 to 4100 K) at 83 to 250 K/ps, with its pressure corrected to DFT's, to 45% of their starting temperature, and then to 300 K in a few ps. VASP, in r²SCAN+rVV10 without spin, then relaxed each glass's atoms and volume at 0 K. Springs kept the hot anions from pairing. So fast a quench leaves more disorder than a real glass has, and the composition may really crystallise or unmix.", "cells": 6, "density": {"method": "The volume that VASP's r²SCAN+rVV10 gave after the learned potential's quench.", "known_error": "It was 4% from the measured density (root mean square) in 45 oxide glasses and dense films.", "g_per_cm3": 6.15}, "thermal_conductivity": {"method": "Calculated by the harmonic theory of Allen and Feldman, in r²SCAN+rVV10 without spin, by our plane-wave PAW DFT code. That relaxed each cell's atoms again at its volume, to 0.003 eV/Å, and found its force constants by perturbation theory, at 500 eV and Γ. They were interpolated to 4×4×4 wavevectors, with the long-ranged forces of the Born charges. A mode's diffusivity sums its couplings to the others by the heat flux, and we gave that sum's delta function a Gaussian's standard deviation of 0.73 to 0.75 meV, which is four spacings of the lower half of the modes. The modes have Bose–Einstein statistics, and the structure is frozen at every temperature. Anharmonicity, the long free paths of sound waves, any electrons' heat and a film's interfaces are left out.", "known_error": "It usually reads low, and it failed its check on films. For about 55 bulk oxide glasses at room temperature, it gave a median 0.8 of the measured value, and 0.65 to 1.1 for eight in ten. About a quarter of those were measured as diffusivities, which we multiplied by our own heat capacities. For 19 oxide and nitride films the median was 0.8 too, but that range was 0.5 to 1.6, and it predicted the changes between one laboratory's films no better than assuming none. In–Zn and In–Ga–Zn oxides read 0.45 to 0.75, and no oxide of Hf or Zr could be checked. Other temperatures are nearly unchecked, and the cold values can be much lower still, as Si₃N₄'s was at 100 K.", "numerical_tests": "In tests on three to fourteen oxide cells each, other k-points, a higher cutoff or HSE06 moved the value at 300 K by under 2%. Twice the atoms moved Al₂O₃'s by 2%, and SiO₂'s by −1 ± 8%. VASP's force constants, with our own sum, agreed within 3% in two cells.", "cautions": ["Some of these results are doubtful; see the notes after them."], "at_300_k_w_per_m_k": 0.706, "its_standard_error_over_the_cells": 0.01, "by_cell_at_300_k_w_per_m_k": {"1": 0.685, "2": 0.732, "3": 0.708, "4": 0.706, "5": 0.731, "6": 0.671}, "thermal_diffusivity_at_300_k_mm2_per_s": 0.354, "by_temperature_w_per_m_k": {"100 K": 0.441, "150 K": 0.56, "200 K": 0.632, "250 K": 0.677, "300 K": 0.706, "400 K": 0.738, "500 K": 0.755, "600 K": 0.765}, "notes_on_the_results": {"cautions": ["In cell 3, the Bragg reflections are near or over our limit for a glass, so there may be some crystalline order."]}}, "minimum_thermal_conductivity": {"method": "Cahill and Pohl's formula, for comparison, with the speeds of sound from Voigt's averages of VASP's r²SCAN+rVV10 elastic constants. For those a learned potential proposed how the ions follow a strain.", "known_error": "For about 75 oxides and nitrides, the value at 300 K was a median 1.0 times the measured one, and 0.7 to 1.6 for eight in ten. Such cells' Young's moduli average about a fifth under the measured ones, so the speeds are probably a tenth low.", "longitudinal_and_transverse_speeds_km_per_s": [4.28, 2.14], "at_300_k_w_per_m_k": 0.65, "at_high_temperature_w_per_m_k": 0.69}, "thermodynamics": {"method": "Our harmonic sums over the same r²SCAN+rVV10 modes of our DFT code, at constant volume.", "known_error": "They weren't checked against measurements. They leave out anharmonicity, expansion, the glass transition and the configurational entropy.", "heat_capacity_j_per_g_k": {"100 K": 0.176, "150 K": 0.241, "200 K": 0.282, "250 K": 0.308, "300 K": 0.325, "400 K": 0.344, "500 K": 0.354, "600 K": 0.359}, "vibrational_entropy_at_300_k_j_per_k_and_mole_of_atoms": 27.9, "zero_point_energy_mev_per_atom": 45.6}, "vibrations": {"method": "Our sums over the same harmonic r²SCAN+rVV10 modes and Allen–Feldman diffusivities of our DFT code, with the cells pooled. A participation ratio is 1 where all atoms share a mode's energy equally.", "known_error": "They weren't checked against measurements. In four cells of various glasses, VASP's wavenumbers agreed within about 5 cm⁻¹ (root mean square). So small a cell describes the lowest band poorly, and overstates a localised mode's participation ratio.", "columns": ["per cent of the modes", "their mean diffusivity in mm²/s", "per cent of the conductivity at 300 K", "their mean participation ratio at Γ", "per cent of the infrared intensity at Γ, by the Born charges of every cell"], "by_wavenumber_per_cm": {"0 to 50": [4.2, 0.698, 9.5, 0.25, 0.5], "50 to 100": [13.4, 0.498, 21.5, 0.3, 1.4], "100 to 150": [14.2, 0.415, 18.7, 0.33, 4.5], "150 to 200": [12.4, 0.31, 11.8, 0.4, 12.0], "200 to 250": [10.8, 0.257, 8.2, 0.38, 27.1], "250 to 300": [11.7, 0.3, 9.9, 0.35, 25.2], "300 to 350": [11.4, 0.281, 8.5, 0.33, 16.8], "350 to 400": [7.1, 0.213, 3.8, 0.28, 7.0], "400 to 450": [1.9, 0.137, 0.6, 0.24, 0.8], "450 to 500": [5.1, 0.308, 3.3, 0.32, 1.8], "500 to 550": [5.1, 0.313, 3.2, 0.27, 1.7], "550 to 600": [2.3, 0.218, 0.9, 0.13, 0.9], "600 to 650": [0.3, 0.074, 0.0, 0.03, 0.2]}}, "dielectric_response": {"method": "Perturbation theory in r²SCAN+rVV10 by our DFT code, on a shifted 2×2×2 mesh, with the ions' part from the harmonic modes at Γ. One soft mode can dominate that part in a cell, so these are medians over every cell.", "known_error": "These weren't themselves checked against measurements. In 356 oxide cells both constants were a median 2% above those of a method in VASP, whose static constant erred by about 25% against measured oxides. That one was 1.6 to 1.8 times too high for five of nine films with much La or Zr, and only 0.4 to 0.6 of the four highest measured constants, those of Nb₂O₅, SrTa₂O₆, LaLuO₃ and a bismuth borate.", "electronic_dielectric_constant": 4.72, "static_dielectric_constant": 29.3, "mean_born_charges_e": {"La": 3.99, "N": -3.43, "O": -2.73}}, "notes_on_the_results": {"remarks": ["1 of the 6 melts showed Bragg peaks at first, and ended amorphous only when cooled again, faster."]}, "run_times": ["r²SCAN+rVV10 relaxation, perturbation theory with a field and Allen–Feldman sums in our DFT code, 6 runs (99 to 101 atoms): 769 to 1,001 s each on 16 vCPUs (AMD EPYC)."]}